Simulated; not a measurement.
{"formula": "BaAs2S4", "space_group": "P1", "property": "spin–orbit splittings at the band edges", "method": {"name": "r²SCAN with spin–orbit coupling", "program": "dft", "known_error": "In our tests on 11 semiconductors with no atom heavier than tellurium, r²SCAN's split-off energies were typically 5% under the measured ones (in Carrier and Wei, arXiv:cond-mat/0403409), while its gaps are usually too narrow, and its spin splittings have had only one test against measurement (Sakano et al., arXiv:1205.3005)."}, "notes": ["The bands, and so the gap, were made self-consistent with spin–orbit coupling, with no atom moved.", "Coordinates of k are in the reciprocal axes of the conventional cell.", "The remaining notes are on the crystal's structure and ground state.", "The gap in r²SCAN+rVV10 is typically 20 to 30% too narrow, by our tests."], "caution": "The crystal's structure or ground state is in some doubt; see the notes after the results.", "structure": {"cell": {"a": 5.778, "b": 5.642, "c": 6.16, "alpha": 102.88, "beta": 89.36, "gamma": 104.34}, "sites": [["Ba", "1a", 0, 0, 0], ["As", "1a", 0.5299, 0.319, 0.6754], ["As", "1a", 1.0403, 0.572, 0.4651], ["S", "1a", 0.1385, 0.2231, 0.55], ["S", "1a", 0.5023, 0.95, 0.747], ["S", "1a", 0.675, 0.3106, 0.3256], ["S", "1a", 1.2056, 0.5906, 0.1484]], "relaxed_in": "r²SCAN+rVV10", "starting_structure": "a calculated one from the Alexandria database"}, "values": {"r²SCAN_gap_without_the_coupling_eV": 2.19, "r²SCAN_gap_with_the_coupling_eV": 2.16, "valence_top_at": "near k = (0.1, 0.49, −0.11)", "conduction_bottom_at": "near k = (0.06, 0.44, −0.11)", "valence_spin_splitting_meV": 10, "conduction_spin_splitting_meV": 25}, "ground_state": {"method": "r²SCAN+rVV10", "program": "dft", "energy_above_hull_meV_per_atom": 67, "magnetic_order": "none"}, "notes_on_the_results": {"notes": ["Without the coupling, neither edge is a threefold level that lies clear of the other bands, so no split-off energy is given.", "Spins at the valence edge: the band's two branches lie 9.8 meV apart. The edge lies 0.156 Å⁻¹ from the zone-boundary point k = (0, 0.5, 0), where time reversal makes them meet, and 7.5 meV higher than the band there. Near that point they part by 2αk, with α of 0.09 eV Å roughly along [1 3 2] and next to nothing across it. But the edge lies in a direction in which they part far less, so it has been moved by something else, and no linear coefficient describes it.", "Spins at the conduction edge: the band's two branches lie 25 meV apart. The edge lies 0.154 Å⁻¹ from the zone-boundary point k = (0, 0.5, 0), where time reversal makes them meet, and 46 meV lower than the band there. That is more than the splitting, so the edge has been moved by something else, and no linear coefficient describes it. Close to that point the band's branches part by 2αk, with α of 0.15 eV Å roughly along [1 −1 −3] and next to nothing across it, which doesn't count as the edge's.", "The remaining notes are on the crystal's structure and ground state.", "The crystal's relaxation moved far from the starting structure.", "The crystal lies 67 meV per atom above another structure of this formula, one built by analogy with a form of BaSb₂S₄, in space group P2_1/c."]}, "run_times": {"this_property": ["r²SCAN single point, 2 runs (7 atoms): 9 s (48 k-points) and 20 s (210 k-points) on 4 vCPUs.", "r²SCAN single point with band energies (7 atoms, 48 k-points, bands at 216 k-points): 8 s on 16 vCPUs (AMD EPYC).", "r²SCAN single point with band energies, 3 runs (7 atoms, 48 k-points): from 9 s (bands at 15 k-points) to 15 s (bands at 75 k-points) on 4 vCPUs (AMD EPYC), summing to 37 s.", "r²SCAN+SOC single point with band energies (7 atoms, 48 k-points, with a search for the band edges over many further k-points): 22 s on 16 vCPUs (AMD EPYC).", "Together these used 12 vCPU-minutes."]}}